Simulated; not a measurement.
{"formula": "Ba3Bi2(PO4)4", "space_group": "C2/c", "property": "point defect", "of": {"defect": "Cl on O's site", "site": ["O", "8f", 0.0737, 0.0889, 0.0467]}, "method": {"name": "r²SCAN supercell at one k-point, searched from several starting structures in PBEsol, relaxed in VASP, given its energies by single points in our DFT code, corrected for its size, and set against HSE06's band edges", "program": "VASP 6.6.1 for the supercells' structures, with our DFT code for their energies, our DFT code for the band edges and the permittivity, and pydefect 0.10.1 for the correction", "known_error": "Twenty donors' levels were 0.15 eV from measured ones on average, but the seven deeper than 0.1 eV were 0.4 off and the worst 1.4; formation energies were 0.5 eV off for Schottky and Frenkel pairs, nearly all in halides, and a like calculation of neutral oxygen vacancies was 0.8 eV off. All those tests but the oxygen vacancies' had VASP's energies for the supercells, and not our DFT code's. The cells weren't relaxed again in our DFT code, which would usually change the energies only slightly. A capture's relaxation and emission peak are more sensitive to that."}, "notes": ["The remaining notes are on the crystal's structure and ground state.", "With spin–orbit coupling a gap in r²SCAN is usually too narrow, so it needn't be nearer the real one than the gap without."], "caution": "Some of these results are doubtful; see the notes after them.", "values": {"host_band_gap_eV": 5.54, "stable_charges": [1, 0, -1], "transition_levels": [{"charges": "+1/0", "above_valence_band_eV": 3.86, "below_conduction_band_eV": 1.68, "kind": "electron localised at the defect"}, {"charges": "0/-1", "above_valence_band_eV": null, "below_conduction_band_eV": null}], "formation_energy_with_fermi_level_at_valence_band_top_eV": {"+1": -1.42, "0": 2.44, "-1": 6.85}, "formation_energy_with_fermi_level_in_mid_gap_eV": 1.35, "growth_for_these_energies": {"favours_the_defect": "most", "chemical_potentials_from_elements_at_0_K_eV": {"Cl": -1.73, "O": -2.66}, "in_equilibrium_with": ["elemental Bi", "solid BiPO₄ from the Materials Project", "solid BaCl₂ from the Materials Project", "solid Ba₂P₂O₇ from the Materials Project"]}, "unpaired_electrons": {"+1": 0, "0": 1, "-1": 0}, "capture_of_a_carrier": {"charge_before": 0, "captures": "hole", "zero_phonon_line_eV": 3.86, "relaxation_energy_eV": 1.5, "mean_phonon_energy_meV": 48, "huang_rhys_factor": null, "classical_barrier_to_nonradiative_capture_eV": 0.92, "emission_peak_if_radiative_eV": 2.36, "emission_width_at_300_K_eV": 0.74}}, "structure": {"cell": {"a": 20.474, "b": 8.804, "c": 8.739, "beta": 109.99}, "sites": [["Ba", "4e", 0, 0.0548, 0.25], ["Ba", "8f", 0.2166, 0.0622, 0.7744], ["Bi", "8f", 0.0812, 0.4418, 0.6843], ["P", "8f", 0.1112, 0.2127, 0.9876], ["P", "8f", 0.1447, 0.3061, 0.4508], ["O", "8f", 0.0651, 0.319, 0.4031], ["O", "8f", 0.0737, 0.0889, 0.0467], ["O", "8f", 0.0795, 0.3736, -0.0034], ["O", "8f", 0.0949, 0.1934, 0.7987], ["O", "8f", 0.1695, 0.4263, 0.3517], ["O", "8f", 0.1733, 0.358, 0.6347], ["O", "8f", 0.1708, 0.1485, 0.4386], ["O", "8f", 0.1896, 0.2079, 0.0731]], "relaxed_in": "r²SCAN", "starting_structure": "a measured one from the Crystallography Open Database"}, "ground_state": {"method": "r²SCAN", "program": "our DFT code", "energy_above_hull_meV_per_atom": 0, "magnetic_order": "none"}, "notes_on_the_results": {"notes": ["Charges from +1 to −1 were calculated, in a supercell of 100 atoms whose images lie 11.1 Å apart. There, at one mean-value k-point, away from Γ, VASP relaxed twelve defect structures with PBEsol, and then, with r²SCAN, the best at each charge that the defect held. A relaxation stops, often at its first step in the second functional, once it is predicted to gain under 4 meV more in the first or 8 meV in the second, and that gain is counted. One that runs out of steps may have up to 50 meV left. The size correction (after Kumagai and Oba) uses a static permittivity of 9 to 26 by axis. Of three sites it is on the one that is lowest at a charge of +1, by 0.26 and 1.10 eV in PBEsol. Its other charges were started only there, and on another site its levels may differ. Of the eight sites that O has, only three were calculated.", "Aligned by the mean electrostatic potential, HSE06's valence-band top lies 0.80 eV below r²SCAN's, and its conduction-band bottom 0.26 eV above r²SCAN's, whose gap is 4.48 eV with the supercell's settings. These values leave out spin–orbit coupling, which narrows the ground state's gap by 0.78 eV. Unless it is said below, a deep level stays put while those edges move, so its depth changes by that edge's shift.", "The formation energies and levels are from single points in our DFT code with r²SCAN, at the same k-point, on the structures that VASP relaxed: the perfect cell's and the defect's at charges of +1, 0 and −1, and also as the trapped electron distorts it. The elements' energies are our DFT code's too, as the chemical potentials are. The structures, the spins, the orbitals that decide which states count and the relaxation that follows a capture are VASP's. So are r²SCAN's own gap and band edges above, and the energy by which the perfect crystal traps a carrier, which therefore compares only roughly with the energies here.", "At the level (+1/0) the electron is localised on a single Bi (one with 5 O neighbours). Its energy is taken from the orbital that it fills, in the distorted cell with that orbital empty, since r²SCAN would spread it out, and moves with the conduction-band bottom from r²SCAN to HSE06. The level (0/−1) isn't settled, since if the localised electron comes out too deep, it comes out too near the conduction band. The crossing (+1/−1) doesn't depend on that, and lies 4.14 eV above the valence-band top.", "At a charge of +1, it has 1 P at 2.06 Å, where O had 1 P at 1.52 Å, and lies 0.4 Å off the site. At a charge of −1, it has 1 P at 2.10 Å and 1 Ba at 3.02 Å, where O had 1 P at 1.52 Å and 1 Ba at 2.71 Å, and lies 0.4 Å off the site, and 2 O atoms have moved 0.7 to 0.9 Å off their sites. At a charge of 0 the defect has the localised electron. 55% of its orbital is on one Bi, with 9% on another Bi and 7% on one O nearby. The first Bi's 5 bonds to O, of 2.21 to 2.50 Å, change by between −0.16 and +0.38 Å.", "At a charge of 0 the defect can capture a hole from the valence-band top, which frees 3.86 eV. The atoms then move, by 7.0 amu^½ Å in mass-weighted distance, and give 1.50 eV to phonons, so the emission peaks at 2.36 eV. Of that relaxation, 0.38 eV is the correction for the cell's size, mostly for the ions' polarisation beyond it. The motion and its forces are only those within the cell. By the forces that set off that motion, the phonons' mean energy is 48 meV, and so the Huang–Rhys factor is 31. That makes the band 0.63 eV wide at half its height in the cold, and 0.74 eV at 300 K. The two states' parabolas cross 0.92 eV up, which is the classical barrier to capture without light. Any error in HSE06's gap passes into these energies. Stiff modes rule the phonons' mean energy, and far softer ones the atoms' motion, so that Huang–Rhys factor can't be trusted. The hole is taken from its band's edge, though by this method it first traps itself in this crystal, by 1.18 eV, which would lower the zero-phonon line by as much. In our tests in GaN, this method's emission peaks were 0.15 to 0.9 eV too low.", "By this method an electron also traps itself in the perfect crystal, by 1.32 eV, so no more than the rest of its depth binds it to the defect.", "These numbers aren't settled, and are only for information. Counted from the valence-band top, the runs put the level (0/−1) at 4.42 eV.", "Cl₂ and O₂ are taken as no richer than at 1000 K and 1 bar, and all else is at 0 K. With the Fermi level less than 1.42 eV above the valence-band top its energy is below zero, so it would form until it had pushed the Fermi level back. The supercell's shape and volume were held, and the strain around this Cl reaches its images, so the formation energies may be too high or too low.", "The charge 0 is stable by only 0.28 eV, which is within this method's error, so it may not be stable at all. Only the nearest neighbours are listed, so longer bonds may be left out. In such a compound of Bi, HSE06's gap may be too wide as well as too narrow, and the levels' depths err with it. The edges' error also passes into the formation energies of charged states, and of those with a shallow or localised carrier.", "The remaining notes are on the crystal's structure and ground state.", "The ground state's band edges weren't searched for again with spin–orbit coupling, so its gap with that may be too wide.", "Without spin–orbit coupling, a wide gap in r²SCAN of an oxide of Bi is typically within about 10% of the measured edge of absorption."]}, "run_times": {"this_property": ["Our DFT code, r²SCAN single point (50 atoms, 16 k-points): 9 s on 16 vCPUs (AMD EPYC).", "Our DFT code, r²SCAN single point, 5 runs (100 atoms, 1 k-point): from 29 s (charged cell) to 86 s on 4 vCPUs (Intel Xeon), summing to 5.2 min.", "Our DFT code, HSE06 single point with band energies (50 atoms, 9 k-points, bands at 2 k-points): 3.1 min on 16 vCPUs (AMD EPYC).", "Our DFT code, r²SCAN single point with band energies (50 atoms, 32 k-points, bands at 4 k-points): 10 s on 16 vCPUs (AMD EPYC).", "Our DFT code, r²SCAN DFPT Γ-point phonons, permittivity and Born charges with their ground state (50 atoms, 16 k-points, further k-points of its own for the field's response): 2.1 min on 16 vCPUs (AMD EPYC).", "pydefect, finite-size charge corrections, 21 runs: 2 to 4 s each on 4 vCPUs, summing to 53 s.", "Our DFT code, r²SCAN single point with band energies (50 atoms, 32 k-points, bands at 12 k-points): 80 s on 4 vCPUs (Intel Xeon).", "Its runs, timed or not, include those on the perfect crystal, and any on an element, but not those behind its hull of competing phases."]}}